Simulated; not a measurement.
{"formula": "Co3Pt5", "space_group": "P4/mmm", "property": "orbital make-up of the electronic states", "method": {"name": "r²SCAN, with Löwdin's projections of the states", "program": "our DFT code", "known_error": "In our tests on 61 crystals, our DFT code and VASP agreed within 0.05 eV on a centre and 1 point on a share nine times in ten, but another choice of orbitals often changes a share by 10 to 60% of itself, and typically moves a centre by 0.1 eV, or by 0.3 for an early metal's d and 0.7 for a metal's p."}, "notes": ["Our DFT code projects the states on free atoms' orbitals, made orthogonal by Löwdin's method, and our own script averages over energy, so counts and shares are approximate.", "A shell's centre is the mean energy of the middle 80% of its filled states, over all its element's atoms, and its marks are the means around their 10% and 90% points. Its count includes its share of the bonds, so a formally empty shell has one too.", "Energies are from the Fermi level, and states are counted down to −12 eV. A shell may have gaps between its marks, so its centre is a mean and needn't be a level. Weight in a distant band can pull a mark far out, and the centre too.", "Densities of states are of both spins, and are converged to about 5%, except beside narrow peaks and in dips. Those at the Fermi level are averaged over about 0.1 eV, so beside a steep edge they take in its tail.", "The rest of the states lies in shells that aren't named, such as most elements' outer s, or in no orbital, as between the atoms. Most metals' empty p shells aren't projected on, so their neighbours' counts and shares take in part of that weight.", "These states are calculated without spin–orbit coupling, which would split Pt 5d.", "The remaining notes are on the crystal's structure and ground state.", "r²SCAN puts the magnetic metals Cr, Fe and Co too low in energy beside many of their compounds, so one that has been made can seem unstable, most of all where that element is among its competing phases.", "r²SCAN can give a metal moments that are too large, or that the real one lacks, and can choose the wrong order."], "values": {"filled_shells": {"Co 3d": {"electrons_per_atom": 7.6, "centre_eV": -2.85, "lower_mark_eV": -5.2, "upper_mark_eV": -0.7}, "Pt 5d": {"electrons_per_atom": 9.0, "centre_eV": -3.58, "lower_mark_eV": -6.1, "upper_mark_eV": -1.0}}, "states_at_the_fermi_level_per_eV_per_atom": 0.68, "mean_states_per_eV_per_atom_in_ranges_from_the_fermi_level": {"−1.5 to 0 eV": 1.22, "−0.3 to 0 eV": 0.73, "0 to 0.3 eV": 0.78, "0 to 1.5 eV": 0.83}, "shares_at_the_fermi_level_percent": {"Co 3d": 54, "Pt 5d": 34, "the rest": 12}, "states_at_the_fermi_level_per_eV_per_atom_of_its_element": {"Co 3d": 0.97, "Pt 5d": 0.37}}, "structure": {"cell": {"a": 2.704, "c": 15.155}, "sites": [["Co", "1a", 0, 0, 0], ["Co", "2h", 0.5, 0.5, 0.3775], ["Pt", "1b", 0, 0, 0.5], ["Pt", "2g", 0, 0, 0.2593], ["Pt", "2h", 0.5, 0.5, 0.1191]], "relaxed_in": "r²SCAN", "starting_structure": "a calculated one from the Alexandria database"}, "ground_state": {"method": "r²SCAN", "program": "our DFT code", "energy_above_hull_meV_per_atom": 1, "magnetic_order": "ferromagnetic"}, "notes_on_the_results": {"notes": ["Within 1.5 eV of the Fermi level the density of states, per eV and atom and averaged over about 0.1 eV, is highest (1.69) at the lower end of that range. Within 1.5 eV of the Fermi level it is lowest (0.44) at the upper end of that range."]}, "run_times": {"this_property": ["Our DFT code, r²SCAN single point with density of states (8 atoms, 507 k-points, 2,880-point k-mesh for the density of states, spin-polarised): 33 s on 16 vCPUs (AMD EPYC)."]}}